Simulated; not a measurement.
{"title": "Al(CH₃)₃(g) + NH₂* → NH(Al(CH₃)₂)* + CH₄(g), at a surface Ga atom on otherwise H-covered GaN(0001)", "sort": "exchange with a surface group", "process": "epitaxy on GaN from the vapour, or its doping, pretreatment or contamination", "equation": "Al(CH₃)₃(g) + NH₂* → NH(Al(CH₃)₂)* + CH₄(g)", "surface": "H-covered GaN(0001): the face that ends in Ga. Three top atoms in four bear H, except at the reacting site. The site is two neighbouring top atoms (Ga and Ga), of which the first bears NH₂ and the second H. The step takes place at the first of those two atoms. In the equation, * marks a group on the surface.", "molecules": ["trimethylaluminium"], "series": [{"series": "exchange with a surface group, as the reaction changes (crystal: GaN; face: (0001); cover of the other sites: H; other atom's group: H; at a surface Ga atom, with one top atom in four uncovered)", "what_changes": "the reaction", "here": "Al(CH₃)₃(g) + NH₂* → NH(Al(CH₃)₂)* + CH₄(g)"}, {"series": "exchange with a surface group, as the crystal changes (reaction: Al(CH₃)₃(g) + NH₂* → NH(Al(CH₃)₂)* + CH₄(g); face: (0001); cover of the other sites: H; other atom's group: H)", "what_changes": "the crystal", "here": "GaN, at a surface Ga atom, with one top atom in four uncovered"}], "method": {"slab": "The slab has 8 atomic layers, and was built at the bulk's r²SCAN+rVV10 lattice constants. Its lowest two layers are held, as is the underside's ending of H on three dangling bonds in four and BF₃ on the fourth. The top's reconstruction and cover were chosen, and weren't tested against others. For this record DFT relaxed all but the 45 held atoms of the slab's 128 (Ga₄₈B₃N₄₉H₁₉F₉), in a periodic cell of 11.01 by 11.01 Å at 120° (1.05 nm²) that is 30 Å high.", "dft": "Plane-wave PAW DFT in our DFT code, with a cutoff of 570 eV (around which the plane waves fade out), a 2×2 mesh of k-points shifted from Γ by 0.5 and 0.5 of a step, Gaussian smearing of 0.02 eV and a dipole correction. Each gas is one molecule in a box, at the same cutoff. Structures were converged on r²SCAN+rVV10's own forces, to 0.03 eV/Å unless a doubt says otherwise, by our optimiser, in which a learned potential only chooses the next point. Each energy is then a single point with a search for lower electronic states, magnetic ones included. The values in HSE06-D3(BJ), rev-vdW-DF2, RPBE and ωB97M-V are such single points on r²SCAN+rVV10's structures, and not those methods' own minima or saddles. RPBE has no dispersion term, so can put a state that dispersion binds, as it does a large adsorbed molecule, far too high. The values on a finer k-mesh are single points on the same structures. VASP 6.6.1 repeated r²SCAN+rVV10's single points, with its own PAW datasets and a cutoff of 600 eV.", "search": "Paths were searched with the potential PET-MAD (PET-MAD-S 1.6, learned from r²SCAN without spin), with D3(BJ) added. From 2 choices of reacting atoms it relaxed 112 poses with the bonds half made, tried to climb from 16 of them to saddles, and drove the bonds from 10 other starts, and found 26 paths, repeats included. 3 of the lowest paths were then tried in DFT. The record gives one that runs downhill from the gas if there is one, and otherwise the lowest, preferring those without side reactions. Each saddle has a negative curvature in DFT, and was followed down on both sides. A lower path, or another reaction altogether, may exist. Any barrier between the gas and the path's start wasn't searched for in DFT.", "zero_point_terms": "They are harmonic, from the vibrations of 17 atoms at and around the reacting bonds, with all the others held. Each is for r²SCAN+rVV10's own states, and needn't suit a method whose value is between others.", "warnings": "The optimiser's points go through the program's interface for dynamics, which can warn of a trajectory's energy whenever the search jumps to an unrelated structure. A real change of electronic state at a given structure shows against its single point, and is then listed as a doubt."}, "known_errors": ["This sort of step hasn't been checked against measurements. Where 17 of our saddles' energies from the gas were set against experiments, mostly for small molecules on silicon and metals, r²SCAN+rVV10 was off by 0.38 eV on average (70% of their mean size), and too low in 16. On the same structures the error was 0.30 eV (55%) in rev-vdW-DF2, 0.28 eV (51%) in RPBE.", "In 94 random steps of this kind, a second search with two to four times the tries found a path more than 0.1 eV lower, or one with no barrier, in 6, where barriers averaged 1.0 eV. Six slower ones hadn't ended, and neither search can find a mechanism that wasn't among its routes.", "On our structures, mostly of non-metals, VASP's single points repeated 133 of r²SCAN+rVV10's barriers to 0.008 eV on average (1% of their mean size), and 159 reaction energies to 0.012 eV (1%). A finer k-mesh moved such values by under 0.01 eV on average (under 1%), and by 0.17 eV at most.", "Energies are electronic ones, extrapolated to no smearing, with no zero-point, thermal or entropy terms and no spin–orbit coupling. They hold for this slab and coverage, and the slab's size wasn't varied for this case."], "doubts": ["Some of these results are doubtful; see the notes after them."], "reacting_bonds": {"site_and_mechanism": "the two bonds swap partners", "bonds_to_form": ["Al129–N126", "C130–H128"], "bonds_to_break": ["Al129–C130", "N126–H128"]}, "outcome": "One saddle was found on the path.", "values": [{"quantity": "barrier, with further reactions", "definition": "The energy of the saddle less that of the path's start. It isn't that of the equation as written, since other bonds have changed too (in the path's start, Ga1–C138 formed, and Al129–C138 parted).", "eV": {"r²SCAN+rVV10": 1.79, "HSE06-D3(BJ)": 1.88, "rev-vdW-DF2": 1.79, "RPBE": 1.87, "ωB97M-V": 2.01, "r²SCAN+rVV10 on a finer k-mesh": 1.79, "r²SCAN+rVV10 in VASP": 1.78}, "agreement": "The slab's 4 methods with dispersion span 0.22 eV, or 12% of r²SCAN+rVV10's value.", "zero_point_term_to_add_eV": {"r²SCAN+rVV10": -0.13}}, {"quantity": "saddle's energy from the gas", "definition": "The energy of the saddle less that of the reactants apart. It's negative where the saddle lies below the gas's level.", "eV": {"r²SCAN+rVV10": -0.61, "HSE06-D3(BJ)": -0.64, "rev-vdW-DF2": -0.3, "RPBE": 0.71, "ωB97M-V": -0.43, "r²SCAN+rVV10 on a finer k-mesh": -0.61, "r²SCAN+rVV10 in VASP": -0.63}, "agreement": "The slab's 4 methods with dispersion agree on the sign, and span 0.34 eV, or 56% of r²SCAN+rVV10's value. RPBE, without dispersion, has the opposite sign to r²SCAN+rVV10.", "zero_point_term_to_add_eV": {"r²SCAN+rVV10": -0.03}}, {"quantity": "reverse barrier", "definition": "The energy of the saddle less that of the path's end.", "eV": {"r²SCAN+rVV10": 1.41, "HSE06-D3(BJ)": 1.48, "rev-vdW-DF2": 1.42, "RPBE": 1.59, "ωB97M-V": 1.6, "r²SCAN+rVV10 on a finer k-mesh": 1.41, "r²SCAN+rVV10 in VASP": 1.39}, "agreement": "The slab's 4 methods with dispersion span 0.19 eV, or 13% of r²SCAN+rVV10's value.", "zero_point_term_to_add_eV": {"r²SCAN+rVV10": -0.05}}, {"quantity": "reaction energy", "definition": "The energy of the products apart less that of the reactants apart. It's negative where the step releases energy. The surface after was relaxed from this path's end, and may not be in its lowest form.", "eV": {"r²SCAN+rVV10": -1.9, "HSE06-D3(BJ)": -1.98, "rev-vdW-DF2": -1.62, "RPBE": -0.94, "ωB97M-V": -1.89, "r²SCAN+rVV10 on a finer k-mesh": -1.9, "r²SCAN+rVV10 in VASP": -1.9}, "agreement": "The slab's 4 methods with dispersion agree on the sign, and span 0.36 eV, or 19% of r²SCAN+rVV10's value. RPBE, without dispersion, has the same sign as r²SCAN+rVV10.", "zero_point_term_to_add_eV": {"r²SCAN+rVV10": 0.0}}, {"quantity": "reaction energy before anything leaves", "definition": "The energy of the path's end less that of the reactants apart.", "eV": {"r²SCAN+rVV10": -2.02, "HSE06-D3(BJ)": -2.12, "rev-vdW-DF2": -1.72, "RPBE": -0.88, "ωB97M-V": -2.03, "r²SCAN+rVV10 on a finer k-mesh": -2.02, "r²SCAN+rVV10 in VASP": -2.02}, "agreement": "The slab's 4 methods with dispersion agree on the sign, and span 0.40 eV, or 20% of r²SCAN+rVV10's value. RPBE, without dispersion, has the same sign as r²SCAN+rVV10.", "zero_point_term_to_add_eV": {"r²SCAN+rVV10": 0.03}}, {"quantity": "desorption energy of what leaves", "definition": "The energy of the products apart less that of the path's end. It includes the surface's relaxation afterwards, and no barrier to it was searched for.", "eV": {"r²SCAN+rVV10": 0.12, "HSE06-D3(BJ)": 0.14, "rev-vdW-DF2": 0.11, "RPBE": -0.06, "ωB97M-V": 0.13, "r²SCAN+rVV10 on a finer k-mesh": 0.12, "r²SCAN+rVV10 in VASP": 0.12}, "agreement": "The slab's 4 methods with dispersion agree on the sign, and span 0.03 eV, or 25% of r²SCAN+rVV10's value. RPBE, without dispersion, has the opposite sign to r²SCAN+rVV10.", "zero_point_term_to_add_eV": {"r²SCAN+rVV10": -0.03}}], "rate_constants": {"about": "log₁₀ of rates in s⁻¹ over one saddle at one site, by harmonic transition-state theory. Each takes its method's energies, and r²SCAN+rVV10's quantum vibrations of the atoms that the zero-point terms cover, with those under 50 cm⁻¹ raised to that. The spread is that of the methods with dispersion. It isn't the whole error, since tunnelling, other paths, anharmonic motion and the other atoms' entropy are left out. None is given where a barrier is too low for the theory, or from a molecule that the method binds by under 3kT. They haven't been checked against measurements, and aren't rates of growth or etching.", "tables": [{"of": "From the gas over the saddle. It's for a free site and an ideal gas at 1 Torr, and holds while adsorbed molecules mostly desorb again. None is given where they would mostly fill the site.", "rates": [{"celsius": 700, "log10_per_second": {"r²SCAN+rVV10": 2.3, "HSE06-D3(BJ)": 2.5, "rev-vdW-DF2": 0.8, "RPBE": -4.5, "ωB97M-V": 1.4}, "spread_in_decades": 1.7}, {"celsius": 900, "log10_per_second": {"r²SCAN+rVV10": 1.9, "HSE06-D3(BJ)": 2.0, "rev-vdW-DF2": 0.6, "RPBE": -3.8, "ωB97M-V": 1.1}, "spread_in_decades": 1.4}, {"celsius": 1100, "log10_per_second": {"r²SCAN+rVV10": 1.6, "HSE06-D3(BJ)": 1.7, "rev-vdW-DF2": 0.5, "RPBE": -3.2, "ωB97M-V": 1.0}, "spread_in_decades": 1.2}]}]}, "states": {"about": "All of these are r²SCAN+rVV10's, unless a key names another method. An atom's number is its place in the cell, and a bonded neighbour is any atom within about 1.3 times the sum of the covalent radii, which at a saddle can be a mere contact. Energies count from the surface before the step, with any arriving gas far away. An imaginary wavenumber is from DFT's curvature along a direction that the optimiser's model gave, so its size is a lower limit. Stiff vibrations are the harmonic ones above 1300 cm⁻¹, of the atoms around the reacting bonds alone. A slab's gap and edges are those of the whole thin slab at its k-points, surface states and underside included, so they aren't the material's own. Those points omit Γ, so they can overstate even the slab's gap, and serve only to compare states. Where a molecule has no bound empty level, its LUMO is a state of its box. The dipole is the whole cell's, and is positive where its positive end is on top.", "in_order": [{"state": "the surface before the step", "is": "a minimum", "lengths_Å": {"N126–H128": 1.02}, "stiff_vibrations_per_cm": [1541, 3432, 3525], "bonded_neighbours_Å": {"N126": "H128 1.02, H127 1.02, Ga6 2.08, Ga1 2.09", "H128": "N126 1.02"}, "bader_charges_e": {"N126": -1.3, "H128": 0.4}, "gap_eV": {"r²SCAN+rVV10": 3.23, "HSE06-D3(BJ)": 4.12}, "band_edges_from_the_vacuum_eV": {"r²SCAN+rVV10": {"highest_filled": -6.6, "lowest_empty": -3.37}, "HSE06-D3(BJ)": {"highest_filled": -7.12, "lowest_empty": -3.0}}, "dipole_e_Å": 0.96}, {"state": "the arriving gas", "is": "a molecule of AlC₃H₉", "lengths_Å": {"Al129–C130": 1.95}, "bonded_neighbours_Å": {"Al129": "C134 1.95, C130 1.95, C138 1.95", "C130": "H132 1.09, H133 1.09, H131 1.10, Al129 1.95"}, "bader_charges_e": {"Al129": 2.35, "C130": -0.75}, "homo_lumo_gap_eV": {"r²SCAN+rVV10": 5.76, "HSE06-D3(BJ)": 6.41}}, {"state": "the path's start", "is": "a minimum", "energy_eV": -2.4, "lengths_Å": {"Al129–N126": 1.95, "C130–H128": 3.06, "Al129–C130": 1.95, "N126–H128": 1.02}, "bonded_neighbours_Å": {"N126": "H128 1.02, H127 1.02, Al129 1.95, Ga6 2.01", "H128": "N126 1.02", "Al129": "C130 1.95, C134 1.95, C138 2.40, N126 1.95", "C130": "H133 1.09, H131 1.09, H132 1.09, Al129 1.95"}, "bader_charges_e": {"N126": -1.48, "H128": 0.39, "Al129": 2.4, "C130": -0.76, "sum over the atoms from the gas": 0.33}, "gap_eV": {"r²SCAN+rVV10": 3.27, "HSE06-D3(BJ)": 4.17}, "dipole_e_Å": 1.06, "other_bonds_since_the_reactants": "Ga1–C138 formed, and Ga1–N126 and Al129–C138 parted"}, {"state": "the saddle", "is": "a saddle", "energy_eV": -0.61, "lengths_Å": {"Al129–N126": 1.84, "C130–H128": 1.39, "Al129–C130": 2.14, "N126–H128": 1.43}, "angles_deg": {"C130–Al129–N126": 87, "H128–N126–Al129": 64, "Al129–C130–H128": 55, "N126–H128–C130": 154}, "imaginary_wavenumber_per_cm": 1349, "bonded_neighbours_Å": {"N126": "H127 1.02, Al129 1.84, Ga6 1.92", "H128": "C130 1.39, Al129 1.76", "Al129": "H128 1.76, H139 2.01, N126 1.84, C134 1.93, C130 2.14, C138 2.19", "C130": "H132 1.09, H133 1.09, H131 1.10, H128 1.39, Al129 2.14"}, "bader_charges_e": {"N126": -1.63, "H128": 0.33, "Al129": 2.42, "C130": -0.61}, "gap_eV": {"r²SCAN+rVV10": 3.27, "HSE06-D3(BJ)": 4.17}, "dipole_e_Å": 1.37, "other_bonds_since_the_reactants": "Ga1–C138 and Al129–H139 formed, and Ga1–N126 parted"}, {"state": "the path's end", "is": "a minimum", "energy_eV": -2.02, "lengths_Å": {"Al129–N126": 1.76, "C130–H128": 1.09, "Al129–C130": 3.94, "N126–H128": 2.93}, "bonded_neighbours_Å": {"N126": "H127 1.01, Al129 1.76, Ga6 1.86", "H128": "C130 1.09", "Al129": "H119 1.75, N126 1.76, C134 1.93, C138 2.31", "C130": "H133 1.09, H132 1.09, H128 1.09, H131 1.09"}, "bader_charges_e": {"N126": -1.77, "H128": 0.0, "Al129": 2.41, "C130": 0.0}, "gap_eV": {"r²SCAN+rVV10": 2.95, "HSE06-D3(BJ)": 3.93}, "dipole_e_Å": 1.14, "other_bonds_since_the_reactants": "Ga1–C138 and H119–Al129 formed, and Ga1–N126 parted"}, {"state": "the surface after the step", "is": "a minimum", "lengths_Å": {"Al129–N126": 1.76}, "bonded_neighbours_Å": {"N126": "H127 1.01, Al129 1.76, Ga6 1.85", "Al129": "H119 1.75, N126 1.76, C134 1.93, C138 2.32"}, "bader_charges_e": {"N126": -1.77, "Al129": 2.41}, "gap_eV": {"r²SCAN+rVV10": 2.94, "HSE06-D3(BJ)": 3.92}, "band_edges_from_the_vacuum_eV": {"r²SCAN+rVV10": {"highest_filled": -5.98, "lowest_empty": -3.05}, "HSE06-D3(BJ)": {"highest_filled": -6.6, "lowest_empty": -2.68}}, "dipole_e_Å": 1.12, "other_bonds_since_the_reactants": "Ga1–C138 and H119–Al129 formed, and Ga1–N126 parted"}, {"state": "the leaving gas", "is": "a molecule of CH₄", "lengths_Å": {"C130–H128": 1.09}, "bonded_neighbours_Å": {"H128": "C130 1.09", "C130": "H133 1.09, H132 1.09, H128 1.09, H131 1.09"}, "bader_charges_e": {"H128": -0.01, "C130": 0.02}, "homo_lumo_gap_eV": {"r²SCAN+rVV10": 9.74, "HSE06-D3(BJ)": 10.18}}]}, "structures": {"about": "Positions in Å of the reacting groups and the atoms that hold them, with the vacuum along +z. The slab is periodic in its plane, so two bonded atoms may be printed a cell apart. The minima and saddles are r²SCAN+rVV10's.", "the path's start": "Ga1 3.66 -0.02 16.46; Ga6 3.66 3.15 16.39; H119 6.46 1.64 18.03; N126 3.67 3.35 18.39; H127 4.49 3.94 18.54; H128 2.86 3.95 18.55; Al129 3.67 2.08 19.87; C130 1.96 2.08 20.81; H131 1.66 1.08 21.10; H132 2.04 2.67 21.73; H133 1.14 2.50 20.22; C134 5.37 2.07 20.81; H135 5.67 1.06 21.11; H136 6.20 2.49 20.24; H137 5.29 2.65 21.74; C138 3.66 0.15 18.45; H139 4.61 0.67 18.66; H140 3.65 -0.78 19.01; H141 2.72 0.68 18.65", "the saddle": "Ga1 3.66 -0.03 16.39; Ga6 3.67 3.17 16.44; H119 6.44 1.60 18.04; N126 3.78 3.28 18.35; H127 4.27 4.14 18.58; H128 2.72 3.13 19.30; Al129 4.01 1.99 19.66; C130 2.13 2.62 20.45; H131 1.85 1.59 20.70; H132 2.43 3.14 21.37; H133 1.21 3.08 20.10; C134 5.29 1.76 21.09; H135 4.87 1.15 21.90; H136 6.19 1.26 20.74; H137 5.58 2.72 21.51; C138 3.69 0.20 18.43; H139 4.72 0.56 18.44; H140 3.55 -0.69 19.04; H141 2.81 0.87 18.44", "the path's end": "Ga1 3.67 -0.01 16.47; Ga6 3.65 3.17 16.44; H119 6.26 1.53 18.00; N126 3.85 3.04 18.28; H127 3.32 3.70 18.84; H128 1.77 2.34 20.21; Al129 4.87 1.82 19.03; C130 1.60 2.00 21.23; H131 1.87 0.95 21.32; H132 2.21 2.59 21.92; H133 0.55 2.12 21.48; C134 5.52 1.61 20.84; H135 4.69 1.40 21.53; H136 6.23 0.78 20.92; H137 6.02 2.51 21.18; C138 3.74 -0.13 18.48; H139 4.72 -0.26 18.98; H140 3.33 -1.12 18.67; H141 3.06 0.53 19.04"}, "notes_on_the_results": {"doubts": ["As relaxed, the surface differs from the surface as it was built and described: it has gained 1 Ga–N bond.", "As the surface before the step was relaxed, Ga1–N126 formed, so it may differ from its description.", "By the path's start, Ga1–C138 formed, and Al129–C138 parted too. The equation doesn't show that, and the energies include it."]}, "run_times": ["relaxations with the learned potential PET-MAD and D3(BJ) (128 atoms): 127 s on 8 vCPUs (AMD EPYC).", "search for the step's paths with the learned potential PET-MAD and D3(BJ) (141 atoms): 1,892 s on 16 vCPUs (Intel Xeon).", "r²SCAN+rVV10 relaxation in our DFT code, with the learned potential PET-MAD choosing the steps, 4 runs (128 to 141 atoms): 131 to 230 s each on 16 vCPUs (AMD EPYC).", "r²SCAN+rVV10 single point in our DFT code, with a search for lower electronic states, 7 runs (128 to 141 atoms): 131 to 256 s each on 16 vCPUs (AMD EPYC).", "r²SCAN+rVV10 relaxation of a molecule in our DFT code, with the learned potential PET-MAD choosing the steps, 2 runs (5 to 13 atoms): 23 to 46 s each on 8 vCPUs (AMD EPYC).", "r²SCAN+rVV10 single point of a molecule in our DFT code, with a search for lower electronic states, 4 runs (5 to 13 atoms): 22 to 55 s each on 8 vCPUs (AMD EPYC).", "r²SCAN+rVV10 search for saddles and their ends in our DFT code, with the learned potential PET-MAD choosing the steps (141 atoms): 2,490 s on 16 vCPUs (AMD EPYC).", "rev-vdW-DF2 single point of a molecule in our DFT code, with a search for lower electronic states, 2 runs (5 to 13 atoms): 20 to 31 s each on 8 vCPUs (AMD EPYC).", "RPBE single point of a molecule in our DFT code, with a search for lower electronic states, 2 runs (5 to 13 atoms): 14 to 19 s each on 8 vCPUs (AMD EPYC).", "HSE06-D3(BJ) single point of a molecule in our DFT code, with a search for lower electronic states, 2 runs (5 to 13 atoms): 20 to 40 s each on 8 vCPUs (AMD EPYC).", "ωB97M-V single point of a molecule in our DFT code, with a search for lower electronic states, 2 runs (5 to 13 atoms): 60 to 93 s each on 8 vCPUs (AMD EPYC).", "rev-vdW-DF2 single point in our DFT code, with a search for lower electronic states (128 atoms): 117 s on 16 vCPUs (AMD EPYC).", "RPBE single point in our DFT code, with a search for lower electronic states (128 atoms): 81 s on 16 vCPUs (AMD EPYC).", "HSE06-D3(BJ) single point in our DFT code, with a search for lower electronic states (128 atoms): 25 s on one H200.", "ωB97M-V single point in our DFT code, with a search for lower electronic states (128 atoms): 73 s on one H200.", "r²SCAN+rVV10 single point in our DFT code, with a search for lower electronic states (128 atoms): 333 s on 32 vCPUs (AMD EPYC).", "rev-vdW-DF2 single points on 4 structures in our DFT code, with a search for lower electronic states (141 atoms): 725 s on 16 vCPUs (AMD EPYC).", "RPBE single points on 4 structures in our DFT code, with a search for lower electronic states (141 atoms): 1,433 s on 16 vCPUs (Intel Xeon).", "HSE06-D3(BJ) single points on 4 structures in our DFT code, with a search for lower electronic states (141 atoms): 118 s on one H200.", "ωB97M-V single points on 4 structures in our DFT code, with a search for lower electronic states (141 atoms): 303 s on one H200.", "r²SCAN+rVV10 single points on 4 structures in our DFT code, with a search for lower electronic states (141 atoms): 1,322 s on 32 vCPUs (AMD EPYC).", "r²SCAN+rVV10 force constants by finite differences in our DFT code, 5 runs (128 to 141 atoms): 371 to 2,606 s each on 16 vCPUs (AMD EPYC).", "r²SCAN+rVV10 force constants by finite differences in our DFT code, 2 runs (5 to 13 atoms): 101 to 387 s each on 8 vCPUs (AMD EPYC)."]}